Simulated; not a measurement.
{"formula": "Ba2CaIn2P4", "space_group": "C2/m", "property": "band gap", "method": {"name": "HSE06, without phonons or spin–orbit coupling, but for the values that name the coupling", "program": "dft", "known_error": "In our tests on 150 semiconductors to which it gave 1 to 4 eV, HSE06 missed the measured gap by 0.3 eV on average, and was up to about 1 eV too narrow in ionic ones."}, "notes": ["HSE06's band edges were sought on its k-mesh, at points where the ground state's bands lie at or near their edges, and where its own levels pointed to a narrower gap. So a place that symmetry doesn't fix is usually taken from those bands, and is only rough.", "Coordinates of k are in the reciprocal axes of the conventional cell."], "structure": {"cell": {"a": 16.009, "b": 4.176, "c": 7.614, "beta": 108.73}, "sites": [["Ba", "4i", 0.1219, 0, 0.5464], ["Ca", "2a", 0, 0, 0], ["In", "4i", 0.3339, 0, 0.0098], ["P", "4i", 0.2141, 0, 0.2025], ["P", "4i", 0.4807, 0, 0.254]], "relaxed_in": "r²SCAN+rVV10", "starting_structure": "a calculated one from the Alexandria database"}, "values": {"band_gap_eV": 1.14, "gap_type": "indirect, but nearly direct", "valence_top_at": "near k = (1, 0.1, 0)", "conduction_bottom_at": "zone-boundary point k = (1, 0, 0)", "least_direct_gap_eV": 1.15, "least_direct_gap_at": "zone-boundary point k = (1, 0, 0)", "band_gap_with_spin_orbit_eV": 1.14}, "ground_state": {"method": "r²SCAN+rVV10", "program": "dft", "energy_above_hull_meV_per_atom": 12, "band_gap_eV": 0.76, "magnetic_order": "none"}, "notes_on_the_results": {"notes": ["At their nearest, the two edges' k-points lie 0.16 Å⁻¹ apart.", "Spin–orbit coupling doesn't change the gap in r²SCAN on this structure, and so is taken not to change HSE06's."]}, "run_times": {"this_property": ["HSE06 single point with band energies (9 atoms, 80 k-points, bands at 6 k-points): 29 s on 16 vCPUs (AMD EPYC).", "r²SCAN single point, 2 runs (9 atoms): 9 s (36 k-points) and 14 s (160 k-points) on 4 vCPUs (AMD EPYC).", "r²SCAN single point with band energies (9 atoms, 96 k-points, bands at 178 k-points): 11 s on 16 vCPUs (AMD EPYC).", "r²SCAN single point with band energies, 2 runs (9 atoms, 96 k-points): 13 s (bands at 26 k-points) and 14 s (bands at 25 k-points) on 4 vCPUs (AMD EPYC).", "r²SCAN+SOC single point with band energies (9 atoms, 80 k-points, with a search for the band edges over many further k-points): 15 s on 16 vCPUs (AMD EPYC).", "Together these used 18 vCPU-minutes.", "Of these, the runs added for a study of the band edges with spin–orbit coupling (methods run: r²SCAN, r²SCAN+SOC) used 10 vCPU-minutes.", "A calculation may also rest on runs that weren't added for it."]}}